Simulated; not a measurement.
{"formula": "AuScSnS3", "space_group": "Pnma", "property": "Mössbauer parameters", "of": {"nucleus": "197Au"}, "method": {"name": "r²SCAN", "program": "dft", "known_error": "Those of linear gold(I) were 11 to 38% too small, and those of square-planar gold(III) up to 1.9 mm/s off, most of all where the measured one is near zero."}, "notes": ["Spin–orbit coupling is left out, which can move the gradients at and beside Au and Sn. In our tests it moved some heavy elements' by next to nothing, and Bi's in Bi₂Se₃ by over half."], "caution": "The crystal's structure or ground state is in some doubt; see the notes after the results.", "structure": {"cell": {"a": 9.774, "b": 3.814, "c": 14.372}, "sites": [["Au", "4c", 0.1848, 0.25, 0.145], ["Sc", "4c", 0.1549, 0.25, 0.4577], ["Sn", "4c", 0.0329, 0.25, 0.7997], ["S", "4c", 0.0055, 0.25, 0.606], ["S", "4c", 0.1716, 0.25, 0.9852], ["S", "4c", 0.2785, 0.25, 0.2929]], "relaxed_in": "r²SCAN", "starting_structure": "a calculated one from the Open Quantum Materials Database"}, "values": {"sites": {"Au": {"isomer_shift_mm_per_s": null, "quadrupole_splitting_mm_per_s": -4.94, "Vzz_1e21_V_per_m2": -46.6, "asymmetry": 0, "Vzz_axis": "towards a neighbouring S"}}}, "ground_state": {"method": "r²SCAN", "program": "dft", "energy_above_hull_meV_per_atom": 31, "magnetic_order": "none"}, "notes_on_the_results": {"notes": ["The parameters are for atoms at rest. Velocities are for the γ ray of 77.3 keV. The splitting has the sign of eQVzz, for the ground level's tabulated quadrupole moment Q of +547 mb (Stone, IAEA, INDC(NDS)-0833, 2021).", "At Au the isomer shift comes out as +2.26 mm/s.", "By Löwdin's projections in the DFT code, Au's d orbitals hold 9.62 electrons, and dxy + dx²−y² − (dxz + dyz)/2 − dz² is +0.20, with z along the axis of Vzz. These counts move charge from anions to cations, so they compare only between sites with like neighbours, and to about 0.03 electron. A positive imbalance makes Vzz more positive, but uneven p orbitals, which aren't counted, often outweigh it.", "The isomer shift is against a source in Pt, from the density at the nucleus by a straight line that is fitted to the measured shifts of 12 sites. It misses those by nearly a fifth of their range, so the shift isn't given as a value.", "The remaining notes are on the crystal's structure and ground state.", "In r²SCAN, a gap as narrow as this crystal's is often half the real one, or less."]}, "run_times": {"this_property": ["r²SCAN single point with electric field gradients (24 atoms, 72 k-points): 57 s on 4 vCPUs (Intel Xeon).", "r²SCAN single point (24 atoms, 72 k-points): 11 s on 16 vCPUs (AMD EPYC).", "Together these used 6.7 vCPU-minutes."]}}